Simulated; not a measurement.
{"formula": "TlI", "space_group": "Cmcm", "property": "lattice thermal conductivity", "of": {"temperature_K": 300}, "method": {"name": "the phonons' Boltzmann equation with three-phonon, four-phonon and isotope scattering, and wave-like tunnelling between branches, on forces from r²SCAN+rVV10", "program": "The DFT code, phono3py 4.13 and FourPhonon 1.3, with our own scripts for the force constants", "known_error": "In our tests near 300 K, some in PBEsol, crystals that were too anharmonic for this method or had imaginary modes came out at 0.3 to 4 times the measured value."}, "notes": ["Wavevectors q are in the reciprocal axes of the conventional cell. After ≡ comes the shortest equivalent one.", "The vibrations are calculated without spin–orbit coupling, which can shift them with such heavy atoms.", "The remaining notes are on the crystal's structure and ground state.", "Without spin–orbit coupling, the gap in r²SCAN+rVV10 of a halide of Tl or Pb is typically about 10% too narrow.", "With spin–orbit coupling a gap in r²SCAN+rVV10 is usually too narrow, so it needn't be nearer the real one than the gap without."], "caution": "Some of these results are doubtful; see the notes after them.", "structure": {"cell": {"a": 4.598, "b": 12.843, "c": 5.174}, "sites": [["Tl", "4c", 0, 0.1041, 0.25], ["I", "4c", 0, 0.3625, 0.25]], "relaxed_in": "r²SCAN+rVV10", "starting_structure": "a measured one from the Crystallography Open Database"}, "values": {"conductivity_W_per_m_K": null}, "ground_state": {"method": "r²SCAN+rVV10", "program": "dft", "energy_above_hull_meV_per_atom": 0, "magnetic_order": "none"}, "notes_on_the_results": {"notes": ["The conductivity isn't settled, since in displacements as large as thermal motion's at 300 K the cubic forces are 32.6% of the harmonic ones, and we trust force constants of the lattice at rest only up to 30%. The fitted force constants give no imaginary phonon.", "Its phonons' widths are on average 8.1% of their frequencies, where we trust this perturbation theory only up to 8%. The solution itself came to 0.47 W/(m K), as a mean over directions. That and the figures below may be far off, and count as no values. In our tests, crystals that were too anharmonic mostly came out at 0.4 to 0.9 times their measured conductivities, but CuI at 4 times. The force constants were fitted to the forces in 128 randomly displaced supercells, with Born charges found by perturbation theory with r²SCAN.", "By direction, the solution came to 0.48 W/(m K) along a, 0.35 along b and 0.56 along c.", "The heat capacity is 1.08 MJ/(m³ K). In displacements as large as classical thermal motion's, the cubic forces are 33% of the harmonic ones. The strongest bonds set that figure, which says little of a loosely held atom. Over all the modes, most of which carry little heat, the phonons' widths are on average 8.1% of their frequencies. Four-phonon collisions make 22% of the scattering of those that carry the heat.", "Half of the heat is carried by phonons below 21 cm⁻¹, and nine tenths below 50, in a spectrum that reaches 94. Half is carried by free paths of over 5.3 nm, in modes that hold 3.0% of the heat capacity. Half is carried by phonons that are faster than 0.97 km/s, and half by those that live longer than 5.0 ps. These medians follow whichever modes still carry the heat, so more scattering can raise them.", "By frequency, in steps of 10 cm⁻¹ from zero, the shares of the heat are 17, 30, 22, 10, 10, 4 and 3%, with 3% above 70. By branch, counted from the lowest at each wavevector, the first 6 carry 29, 22, 18, 6, 10 and 7%, and the other 6 together 8%.", "These are the 8 modes with the largest shares of the heat on this mesh of 3,570 wavevectors, each with its number of equivalent wavevectors, its frequency, speed and lifetime, and their joint share: branch 3 at q = (0, 1/7, 1/15), ×4, 11 cm⁻¹, 1.9 km/s, 35 ps, 1.6%; branch 3 at q = (1/17, 0, 0), ×2, 8 cm⁻¹, 2.0 km/s, 50 ps, 1.4%; branch 3 at q = (0, 0, 1/15), ×2, 8 cm⁻¹, 1.9 km/s, 54 ps, 1.4%; branch 2 at q = (0, 1/7, 0), ×2, 3 cm⁻¹, 0.92 km/s, 260 ps, 1.3%; branch 1 at q = (1/17, 0, 1/15), ×4, 6 cm⁻¹, 0.80 km/s, 160 ps, 1.2%; branch 1 at q = (1/17, 1/7, 1/15), ×8, 6 cm⁻¹, 0.81 km/s, 82 ps, 1.2%; branch 3 at q = (1/17, 1/7, 0), ×4, 10 cm⁻¹, 1.8 km/s, 29 ps, 1.1%; branch 1 at q = (0, 0, 1/15), ×2, 4 cm⁻¹, 0.99 km/s, 140 ps, 1.0%. The modes nearest Γ also stand for the longer waves that the mesh misses, so their shares, and those of the lowest frequencies, depend on the mesh. The four-phonon rates are sampled at random, so the lifetime and share of a mode that is scattered mostly that way can be far off.", "It would be 27% higher without four-phonon scattering, the same with one isotope of each element, and 1% lower by relaxation times, which treat every collision as resisting the flow. Tunnelling between modes gives 13% of it, or 0.06 W/(m K), which is left out of the shares of the heat above. Our own correction for the longest sound waves, which phono3py's mesh samples poorly, gives 6% of the conductivity. In grains of 100 nm, whose walls scatter every phonon, it is 0.41 W/(m K), or 87% as much. That includes 0.06 W/(m K) of tunnelling, which was calculated again with the walls' scattering added to the modes' widths. Of the heat in those grains, tunnelling aside, half is carried below 23 cm⁻¹ and nine tenths below 54, and the lowest three branches carry 65%. With tunnelling, the conductivity within such a grain is 0.42 W/(m K) along a, 0.30 along b and 0.50 along c. Tunnelling isn't calculated again for the mean values without four-phonon scattering and with one isotope of each element, but is held at 0.06 W/(m K).", "By the fitted force constants, the lowest optical mode at Γ is 24 cm⁻¹, moving the atoms mostly along a, with 91% of its kinetic energy on Tl; and the lowest mode of the waves that double the cell, at the zone-boundary point q = (1, 0, 0) ≡ (0, 1, 0), is 18 cm⁻¹, moving the atoms mostly along a, with 76% of its kinetic energy on Tl and 24% on I. Under 40 cm⁻¹ the fit can be off by tens of cm⁻¹, and can hide a weak instability. A mode can be low because its atoms are heavy, so these shares needn't show which atom is held most loosely.", "At 300 K its phonons are strongly damped. Heat then also shifts their frequencies, which is left out, and can change the value by a third or more.", "A separate calculation of its harmonic spectrum, by frozen waves, found no imaginary mode at its own wavevectors."]}, "run_times": {"this_property": ["Drawing of randomly displaced supercells: 1 s on 4 vCPUs (AMD EPYC).", "r²SCAN+rVV10 single point, 118 runs: from 16 s (16 atoms, 2×2×2 k-mesh) to 43 s (24 atoms, 2×2×2 k-mesh) on 4 vCPUs (Intel Xeon), summing to 55 min.", "r²SCAN+rVV10 single point, 14 runs: from 5 s (28 atoms, 6 k-points) to 19 s (28 atoms, 2×2×2 k-mesh) on 16 vCPUs, summing to 2.4 min.", "r²SCAN DFPT permittivity and Born charges with their ground state (4 atoms, 120 k-points, further k-points of its own for the field's response): 1.8 min on 4 vCPUs (Intel Xeon).", "phono3py and FourPhonon, phonon Boltzmann transport with three-phonon scattering and randomly sampled four-phonon processes, after a fit of force constants to given forces (4 atoms, 3,570 three-phonon q-points): 6.7 min on 16 vCPUs (AMD EPYC).", "Together these used 6.2 vCPU-hours."]}}